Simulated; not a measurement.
{"formula": "K2RuCl4F2", "space_group": "C2/m", "property": "Mössbauer parameters", "of": {"nucleus": "99Ru"}, "method": {"name": "r²SCAN", "program": "dft", "known_error": "In our tests its isomer shifts missed 11 measured ones by 0.06 mm/s on average, of a range of 1.9."}, "notes": ["The parameters are for atoms at rest. Velocities are for the γ ray of 89.4 keV. The coupling is eQVzz, for the excited level's tabulated quadrupole moment Q of +231 mb (Stone, IAEA, INDC(NDS)-0833, 2021).", "The hyperfine field rests on the calculated magnetic order, leaves out its orbital and dipolar parts, which can be as large, and isn't given as a value. In our tests on two oxides, with parallel spins, it was 0.9 and 2.9 times the measured one.", "The isomer shift is against Ru metal, from the density at the nucleus by a straight line that is fitted to the measured shifts of 11 sites. Four of those are complex ions, which we calculated in salts of our own choice. We haven't compared this nucleus's calculated couplings with measured ones.", "The gradients are those of the magnetic state, whose order, uneven filling of the orbitals or slight distortion can give a site a gradient or an asymmetry that the structure's symmetry forbids.", "The gradient at Ru depends on how its open d shell is filled, which spin–orbit coupling, left out here, can change. In our tests on four salts of Fe with nearly degenerate d orbitals, the splittings were mostly 1.6 to 3 times too large.", "The remaining notes are on the crystal's structure and ground state.", "r²SCAN can choose the wrong magnetic order, or give one to a crystal that really has none."], "caution": "The crystal's structure or ground state is in some doubt; see the notes after the results.", "values": {"sites": {"Ru": {"isomer_shift_mm_per_s": -0.33, "quadrupole_coupling_mm_per_s": 1.21, "Vzz_1e21_V_per_m2": 15.6, "asymmetry": 0.01, "Vzz_axis": "towards a neighbouring F", "contact_hyperfine_field_T": null}}}, "structure": {"cell": {"a": 10.804, "b": 6.932, "c": 5.502, "beta": 101.52}, "sites": [["K", "4i", 0.3314, 0, 0.6863], ["Ru", "2a", 0, 0, 0], ["Cl", "8j", 0.096, 0.2431, 0.8045], ["F", "4i", 0.1417, 0, 0.2664]], "relaxed_in": "r²SCAN", "starting_structure": "a calculated one from the Alexandria database"}, "ground_state": {"method": "r²SCAN", "program": "dft", "energy_above_hull_meV_per_atom": 15, "magnetic_order": "antiferromagnetic"}, "notes_on_the_results": {"notes": ["At Ru the calculation gives a contact hyperfine field of size 38.3 T.", "By Löwdin's projections, Ru's d orbitals hold 6.28 electrons, and dxy + dx²−y² − (dxz + dyz)/2 − dz² is +0.88, with z along the axis of Vzz. These counts move charge from anions to cations, so they compare only between sites with like neighbours, and to about 0.03 electron. A positive imbalance makes Vzz more positive, but uneven p orbitals, which aren't counted, often outweigh it.", "The remaining notes are on the crystal's structure and ground state.", "Without a U, the gap in r²SCAN of a compound with moments on an open d shell can be several times too narrow.", "The ground state leaves out spin–orbit coupling, which is strong on Ru, and can change or remove the moments, and with them the order and any gap."]}, "run_times": {"this_property": ["r²SCAN single point with electric field gradients (18 atoms, 108 k-points, spin-polarised): 23 s on 16 vCPUs (Intel Xeon).", "r²SCAN single point (18 atoms, 108 k-points, spin-polarised): 38 s on 16 vCPUs (Intel Xeon).", "Together these used 16 vCPU-minutes."]}}